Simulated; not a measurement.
{"formula": "Cs2NaYI6", "space_group": "Fm-3m", "property": "band gap", "method": {"name": "HSE06, without phonons or spin–orbit coupling, but for the values that name the coupling", "program": "dft"}, "notes": ["The change that spin–orbit coupling makes to the gap is from HSE06 made self-consistent with it."], "structure": {"cell": {"a": 12.108}, "sites": [["Cs", "8c", 0.25, 0.25, 0.25], ["Na", "4a", 0, 0, 0], ["Y", "4b", 0.5, 0.5, 0.5], ["I", "24e", 0.2528, 0, 0]], "relaxed_in": "r²SCAN+rVV10", "starting_structure": "a calculated one from the Materials Project"}, "values": {"band_gap_eV": 4.14, "gap_type": "direct", "valence_top_at": "Γ", "conduction_bottom_at": "Γ", "least_direct_gap_eV": 4.14, "band_gap_with_spin_orbit_eV": 3.9, "least_direct_gap_with_spin_orbit_eV": 3.9}, "measured": ["Measured on Cs2NaYI6 (P21/c): optical gap 3.65 eV (powder, diffuse reflectance)."], "ground_state": {"method": "r²SCAN+rVV10", "program": "dft", "energy_above_hull_meV_per_atom": 10, "band_gap_eV": 3.53, "band_gap_with_spin_orbit_eV": 3.31, "magnetic_order": "none"}, "notes_on_the_results": {"on_the_method": {"known_error": "In our tests on ten ionic halides to which it gave 4 to 6 eV, HSE06 was 1.1 to 2.6 eV narrower than the measured band gap."}}, "run_times": {"this_property": ["HSE06 single point with band energies (10 atoms, 16 k-points, bands at 2 k-points): 25 s on 16 vCPUs (Intel Xeon).", "HSE06 single point (10 atoms, 2×2×2 k-mesh): 14 s on 16 vCPUs (Intel Xeon).", "HSE06+SOC single point (10 atoms, 2×2×2 k-mesh): 35 s on 16 vCPUs (Intel Xeon).", "Together these used 20 vCPU-minutes."]}}